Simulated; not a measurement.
{"formula": "SrRhCuSb2", "space_group": "P4/nmm", "property": "relaxed structure and formation energy", "method": {"name": "r²SCAN", "program": "dft", "known_error": "On compounds other than oxides and halides in our tests, it missed measured formation enthalpies by 0.06 eV per atom and volumes by 1.6% on average. Its competing phases and elements may have used any of our builds. Put on one zero, their energies agreed within 0.13 meV per atom in nine of ten, but about one magnetic run in fifty ended in another state."}, "notes": ["A learned potential took the relaxation's first steps, and DFT finished it. No distortion of lower symmetry was looked for, except any that an order of spins or orbitals brings, so the crystal may be unstable against one.", "The values with spin–orbit coupling rest on a further run, with no atom moved. All the others leave it out.", "The hull is built from a list of measured and predicted phases of these elements, in the same method. Most of those were relaxed by a learned potential and then loosely by DFT, which in a few left the potential's cell as it was.", "In our tests the cohesive energies of 22 transition metals missed by 0.4 eV per atom on average, and a compound carries its elements' errors in proportion.", "The states at the Fermi level are averaged over about 0.1 eV.", "A label such as Sb1 counts that element's sites, in the structure's order.", "The formation energy is relative to fcc Sr (ferromagnetic in r²SCAN, unlike the real metal; the moments lower that metal by about 8 meV per Sr atom), fcc Rh, fcc Cu and rhombohedral Sb.", "Our list of phases has no other structure of this formula, so none was compared."], "values": {"formation_energy_eV_per_atom": -0.663, "energy_above_hull_meV_per_atom": 47, "cohesive_energy_eV_per_atom": 3.91, "band_gap_eV": 0.0, "states_at_fermi_level_per_eV_per_atom": 0.42, "unenhanced_sommerfeld_coefficient_mJ_per_K2_per_mol_of_atoms": 0.99, "density_g_per_cm3": 7.39, "volume_Å3_per_atom": 22.37, "magnetic_order": "none", "formation_energy_with_spin_orbit_eV_per_atom": -0.66, "band_gap_with_spin_orbit_eV": 0.0, "states_at_fermi_level_with_spin_orbit_per_eV_per_atom": 0.42, "dimensions_of_bonding": 3, "is_polar": false, "nearest_neighbours_Å": {"Rh–Sb": 2.62, "Cu–Sb": 2.69, "Sr–Sb": 3.44}, "neighbours": {"Sr": "8 Sb (4 at 3.44 and 4 at 3.58 Å), 4 Cu at 3.45 Å and 4 Rh at 3.56 Å [1 more Sb at 4.01 Å]", "Rh": "5 Sb (4 at 2.62 and 1 at 2.64 Å) and 4 Sr at 3.56 Å", "Cu": "4 Sb at 2.69 Å, 4 Cu at 3.24 Å and 4 Sr at 3.45 Å", "Sb1": "4 Rh at 2.62 Å, 4 Sb at 3.24 Å and 4 Sr at 3.58 Å", "Sb2": "1 Rh at 2.64 Å, 4 Cu at 2.69 Å and 4 Sr at 3.44 Å [1 more Sr at 4.01 Å]"}, "lowest_mixture_of_other_formulas": [{"formula": "SrCuSb", "space_group": "P6_3/mmc", "share_of_atoms": 0.6, "formation_energy_eV_per_atom": -0.835, "structure_is_from": "the Materials Project"}, {"formula": "RhSb", "space_group": "Pnma", "share_of_atoms": 0.4, "formation_energy_eV_per_atom": -0.524, "structure_is_from": "the Materials Project"}], "energy_above_that_mixture_meV_per_atom": 47}, "structure": {"origin_choice": 2, "cell": {"a": 4.576, "c": 10.684}, "sites": [["Sr", "2c", 0.25, 0.25, 0.2422], ["Rh", "2c", 0.25, 0.25, 0.6199], ["Cu", "2a", 0.75, 0.25, 0], ["Sb", "2b", 0.75, 0.25, 0.5], ["Sb", "2c", 0.25, 0.25, 0.8671]], "relaxed_in": "r²SCAN", "before_relaxation": {"source": "a calculated one from the Open Quantum Materials Database", "space_group": "P4/nmm", "origin_choice": 2, "cell": {"a": 4.596, "c": 10.79}, "sites": [["Sr", "2c", 0.25, 0.25, 0.2442], ["Rh", "2c", 0.25, 0.25, 0.6216], ["Cu", "2a", 0.75, 0.25, 0], ["Sb", "2b", 0.75, 0.25, 0.5], ["Sb", "2c", 0.25, 0.25, 0.8666]]}}, "notes_on_the_results": {"notes": ["No lower state came from starting with parallel or opposed spins."]}, "run_times": {"relaxation_and_ground_state": ["The learned potential PET-MAD, first guess at the structure, which DFT may not use (10 atoms): 14 s on 4 vCPUs (AMD EPYC).", "r²SCAN single point, 9 runs: from 11 s (10 atoms, 144 k-points, light settings) to 41 s (20 atoms, 72 k-points, spin-polarised, light settings) on 4 vCPUs (AMD EPYC), summing to 3.4 min.", "r²SCAN single point, 2 runs (20 atoms, 72 k-points, spin-polarised, light settings): 17 to 23 s each on 16 vCPUs (AMD EPYC).", "r²SCAN relaxation (10 atoms, 192 k-points, 5 steps): 10 s on 16 vCPUs (AMD EPYC).", "r²SCAN single point with band energies (10 atoms, 196 k-points, bands at 121 k-points): 11 s on 16 vCPUs (AMD EPYC).", "r²SCAN single point with density of states (10 atoms, 147 k-points, 1,176-point k-mesh for the density of states): 9 s on 16 vCPUs (AMD EPYC).", "r²SCAN+SOC single point with density of states (10 atoms, 147 k-points, 1,176-point k-mesh for the density of states): 39 s on 16 vCPUs (AMD EPYC).", "Together these used 44 vCPU-minutes."]}}